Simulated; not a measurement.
{"formula": "Sc5CoIn4", "space_group": "P4/mmm", "property": "Bader charges", "method": {"name": "r²SCAN, with Bader's analysis of the density", "program": "our DFT code", "known_error": "In our tests on over 100 crystals, our DFT code's and VASP's mean charges of an element differed by 0.01 e in the median, and by about 0.3 e at most, in perchlorates, where our DFT code's match a calculation with all the electrons."}, "notes": ["Sites are numbered by element in the order of the structure's list, and are given only where an element's atoms differ by 0.05 e or more.", "A Bader charge is not an oxidation state: in a salt it's usually smaller, and in an alloy it also counts how the atoms share the space.", "Our own script averages the atoms' charges, and gives any maximum of the density on a bond between two like atoms of a non-metal or metalloid to those atoms.", "Electrons between the atoms, as in an electride, count as an atom's unless the density has a maximum there.", "The remaining notes are on the crystal's structure and ground state.", "r²SCAN puts the magnetic metals Cr, Fe and Co too low in energy beside many of their compounds, so one that has been made can seem unstable, most of all where that element is among its competing phases.", "r²SCAN can give a metal moments that are too large, or that the real one lacks, and can choose the wrong order."], "caution": "The crystal's structure or ground state is in some doubt; see the notes after the results.", "values": {"mean_charges_e": {"Sc": 1.32, "Co": -1.65, "In": -1.24}, "charges_of_unlike_sites_e": {"Sc1": 1.27, "Sc2": 1.26, "Sc3": 1.41}, "mean_basin_volumes_Å3": {"Sc": 13.1, "Co": 22.6, "In": 30.6}}, "structure": {"cell": {"a": 3.249, "c": 19.94}, "sites": [["Sc", "1a", 0, 0, 0], ["Sc", "2g", 0, 0, 0.2141], ["Sc", "2g", 0, 0, 0.4247], ["Co", "1d", 0.5, 0.5, 0.5], ["In", "2h", 0.5, 0.5, 0.1069], ["In", "2h", 0.5, 0.5, 0.3188]], "relaxed_in": "r²SCAN", "starting_structure": "a calculated one from the Alexandria database"}, "ground_state": {"method": "r²SCAN", "program": "our DFT code", "energy_above_hull_meV_per_atom": 3, "magnetic_order": "ferrimagnetic", "kind_of_order_is_decided_in_this_method": false}, "notes_on_the_results": {"notes": ["The remaining notes are on the crystal's structure and ground state.", "The magnetic order is undecided, since the lowest states are too close to rank with confidence."]}, "run_times": {"this_property": ["Our DFT code, r²SCAN single point with Bader charges (10 atoms, 484 k-points, spin-polarised): 30 s on 16 vCPUs (AMD EPYC)."]}}